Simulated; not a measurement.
{"formula": "YAl3N4", "space_group": "Cm", "property": "a dopant's or impurity's charge states, levels and formation energy", "of": {"defect": "Ni on Al's site", "site": ["Al", "2a", 0.2359, 0, 0.8852]}, "series": ["Guests on Al's site in YAl3N4 (Cm)", "Ni on Al's site in different crystals"], "results": {"r²SCAN": {"method": {"name": "r²SCAN supercell at one k-point, searched from several starting structures in PBEsol, with more supplied afterwards, corrected for its size, and set against HSE06's band edges, with the energies of the states that are stable or nearly so from a larger supercell of 144 atoms", "program": "VASP 6.6.1 for the supercells and the alignment of the band edges, and our DFT code for the host's permittivities, gap in HSE06 and competing phases, with our own scripts for the search, the relaxations and the size correction", "known_error": "As it's run here, against 45 measured levels of 3d metals on a site (19 in Si or Ge), this method was 0.21 eV off on average, or 17% of the gap (101% at worst), and mostly too high, where guessing mid-gap is 24% off. Any that it didn't find in the gap (8) count as at its edge. That missed our pass mark, since it often mistook the change from one guest to another. As it's run here, 30 levels of 3d metals were 0.19 eV from measured ones on average, or 22% of their mean depth, and mostly too high. Any that it didn't find in the gap (1) count as at its edge. The tests of the method as it's run here weren't blind: the calculation, and our rules for which values count, were refined after results on those cases had been seen, though nothing was fitted to them. With earlier builds and no larger supercell, a blind test passed our mark on 28 levels of Ti to Cu, nearly all in tetrahedral semiconductors, whose depths were 0.18 eV from measured ones on average (21% of the mean depth), though both in gaps of over 3.5 eV were 0.8 eV too high. Formation energies were checked only for 8 interstitial 3d metals in Si, and were 0.43 eV (16%) from measured ones on average, and mostly too low.", "formation_energies": "They are VASP's, all lowered by 0.07 eV, which is our DFT code's difference from it on single points at a charge of −1, each with its own elements. That is because VASP's PAW files here are lighter."}, "values": {"host_band_gap_in_HSE06_eV": 3.71, "stable_charges": [3, 0, -1, -2], "further_charges_may_be_stable": true, "transition_levels": [{"charges": "+3/0", "above_valence_band_eV": 0.74, "below_conduction_band_eV": 2.97}, {"charges": "0/-1", "above_valence_band_eV": 1.52, "below_conduction_band_eV": 2.19}, {"charges": "-1/-2", "above_valence_band_eV": 2.79, "below_conduction_band_eV": 0.92}], "formation_energy_with_fermi_level_at_valence_band_top_eV": {"+5": 0.69, "+4": 0.13, "+3": 0.11, "+2": 1.35, "+1": 1.62, "0": 2.33, "-1": 3.85, "-2": 6.64, "-3": 10.67}, "formation_energy_with_fermi_level_in_mid_gap_eV": 1.99, "growth_for_these_energies": {"favours_the_defect": "most", "chemical_potentials_from_elements_at_0_K_eV": {"Ni": 0.0, "Al": -2.23}, "in_equilibrium_with": ["the phases into which the crystal would decompose, in its place", "N₂ gas at 1000 K and 1 bar", "elemental Ni", "solid AlN from the Materials Project"]}, "unpaired_electrons": {"+3": 0, "0": 3, "-1": 2, "-2": 1}, "capture_of_a_carrier": {"charge_before": 0, "captures": "electron", "zero_phonon_line_eV": 2.19, "relaxation_energy_eV": 0.73, "mean_phonon_energy_meV": 63, "huang_rhys_factor": null, "classical_barrier_to_nonradiative_capture_eV": 0.73, "emission_peak_if_radiative_eV": 1.46}}, "bader_charges": {"method": "Bader's partition of r²SCAN's density in our DFT code, on VASP's structures and spins, in units of e. They are usually much smaller than formal charges.", "by_the_cell's_charge": {"+3": {"guest": 0.71, "atom_that_it_replaces": 2.47, "nearest_neighbours": [{"element": "N", "count": 3, "mean_charge": -1.52, "in_the_perfect_crystal": -2.36}]}, "0": {"guest": 1.1, "atom_that_it_replaces": 2.47, "nearest_neighbours": [{"element": "N", "count": 4, "mean_charge": -2.06, "in_the_perfect_crystal": -2.39}]}, "−1": {"guest": 0.91, "atom_that_it_replaces": 2.47, "nearest_neighbours": [{"element": "N", "count": 4, "mean_charge": -2.21, "in_the_perfect_crystal": -2.39}]}, "−2": {"guest": 0.44, "atom_that_it_replaces": 2.47, "nearest_neighbours": [{"element": "N", "count": 3, "mean_charge": -2.22, "in_the_perfect_crystal": -2.4}]}}}, "second_code": {"method": "Our DFT code repeated the stable states in r²SCAN as single points on VASP's structures and spins, with its own PAW files and its own energies of the elements. It then searched each for a lower electronic state, with the spin free and the atoms held. The structures, the band edges, any change in a larger supercell and any hydrogen-like estimate are taken from the first calculation, so those aren't checked.", "levels_above_valence_band": {"(+3/0)": {"VASP_eV": 0.74, "dft_eV": 0.76, "difference_as_percent_of_the_gap": 0.6}, "(0/−1)": {"VASP_eV": 1.52, "dft_eV": 1.54, "difference_as_percent_of_the_gap": 0.5}, "(−1/−2)": {"VASP_eV": 2.79, "dft_eV": 2.83, "difference_as_percent_of_the_gap": 1.2}}, "formation_energy_from_the_elements_in_mid_gap": {"VASP_eV": 4.29, "dft_eV": 4.22, "difference_as_percent": -1.7}, "search_by_charge": {"+3": "It found no state more than 0.05 eV lower.", "0": "It found no state more than 0.05 eV lower.", "−1": "It found no state more than 0.05 eV lower.", "−2": "It found no state more than 0.05 eV lower."}}}, "HSE06": {"method": {"name": "HSE06 supercell at one k-point, with the atoms relaxed from where r²SCAN left them after a search in PBEsol, and also from where the other hybrid did, and from the structures that were supplied afterwards, and corrected for its size, with r²SCAN's changes of energy in a larger supercell of 144 atoms", "program": "Our DFT code, after the semilocal runs in VASP 6.6.1, with our own scripts for the search, the relaxations and the size correction", "known_error": "As it's run here, against 45 measured levels of 3d metals on a site (19 in Si or Ge), this method was 0.18 eV off on average, or 16% of the gap (101% at worst), where guessing mid-gap is 24% off. Any that it didn't find in the gap (7) count as at its edge. That missed our pass mark, since it often mistook the change from one guest to another. As it's run here, 30 levels of 3d metals were 0.18 eV from measured ones on average, or 21% of their mean depth. Any that it didn't find in the gap (5) count as at its edge. The tests of the method as it's run here weren't blind: the calculation, and our rules for which values count, were refined after results on those cases had been seen, though nothing was fitted to them."}, "values": {"host_band_gap_eV": 3.73, "stable_charges": [4, 3, 0, -1, -2], "transition_levels": [{"charges": "+4/+3", "above_valence_band_eV": 0.34, "below_conduction_band_eV": 3.39}, {"charges": "+3/0", "above_valence_band_eV": 0.65, "below_conduction_band_eV": 3.08}, {"charges": "0/-1", "above_valence_band_eV": 1.06, "below_conduction_band_eV": 2.67}, {"charges": "-1/-2", "above_valence_band_eV": 2.83, "below_conduction_band_eV": 0.9}], "capture_of_a_carrier": {"charge_before": 0, "captures": "electron", "zero_phonon_line_eV": 2.67, "relaxation_energy_eV": 0.78, "mean_phonon_energy_meV": 67, "huang_rhys_factor": null, "classical_barrier_to_nonradiative_capture_eV": 1.14, "emission_peak_if_radiative_eV": 1.89, "emission_width_at_300_K_eV": 0.58}}}, "DD-RSH-CAM": {"method": {"name": "DD-RSH-CAM supercell at one k-point, with the atoms relaxed from where r²SCAN left them after a search in PBEsol, and also from where the other hybrid did, and from the structures that were supplied afterwards, and corrected for its size, with r²SCAN's changes of energy in a larger supercell of 144 atoms", "program": "Our DFT code, after the semilocal runs in VASP 6.6.1, with our own scripts for the search, the relaxations and the size correction", "known_error": "As it's run here, against 42 measured levels of 3d metals on a site (19 in Si or Ge), this method was 0.23 eV off on average, or 19% of the gap (89% at worst), where guessing mid-gap is 24% off. Any that it didn't find in the gap (7) count as at its edge. That missed our pass mark, since it often mistook the change from one guest to another. It gave no value for 3 more. As it's run here, 27 levels of 3d metals were 0.44 eV from measured ones on average, or 51% of their mean depth. We count that as a miss. Any that it didn't find in the gap (7) count as at its edge. It gave no value for 3 more, which may be the harder ones. The tests of the method as it's run here weren't blind: the calculation, and our rules for which values count, were refined after results on those cases had been seen, though nothing was fitted to them."}, "values": {"host_band_gap_eV": 4.26, "stable_charges": [5, 4, -1], "further_charges_may_be_stable": true, "transition_levels": [{"charges": "+5/+4", "above_valence_band_eV": 0.35, "below_conduction_band_eV": 3.91}, {"charges": "+4/-1", "above_valence_band_eV": 1.08, "below_conduction_band_eV": 3.18}]}}}, "formation_energy_from_the_elements_in_mid_gap": {"about": "The guest comes from its element at 0 K, and any atom that it replaces returns to its own, so no compound limits their chemical potentials. The Fermi level is in the middle of HSE06's gap, and each method has its own lowest charge there. The elements have r²SCAN's structures and magnetic orders in each method, but for weak moments and moves worth under 0.05 eV, and any change that r²SCAN found in a larger supercell is added in each. Unless it's noted otherwise, the r²SCAN and rev-vdW-DF2 values are VASP's, shifted by our DFT code's difference from it on single points in r²SCAN. The HSE06 value comes from the same code and supercells as its levels, with no dispersion forces. The rev-vdW-DF2 value comes from single points in VASP on r²SCAN's structures and spins, at each charge within 0.5 eV of the lowest in r²SCAN. HSE06's and rev-vdW-DF2's formation energies haven't been checked against measurements. HSE06's value rests on elemental Ni, and a hybrid is poorly suited to a magnetic metal.", "r²SCAN": {"program": "VASP, shifted towards our DFT code", "charge": -1, "energy_eV": 4.22}, "HSE06": {"program": "our DFT code", "charge": -1, "energy_eV": 3.4, "by_charge_with_fermi_level_at_valence_band_top_eV": {"+4": 1.91, "+3": 2.25, "0": 4.21, "−1": 5.27, "−2": 8.1}}, "rev-vdW-DF2": {"program": "VASP, shifted towards our DFT code", "charge": -1, "energy_eV": 4.79}, "agreement": {"on_the_sign": "they agree", "spread_eV": 1.39, "spread_as_percent_of_the_mean_size": 34}}, "explaining_quantities": {"about": "These are for the first supercell, and the charges that came out stable, except those whose energy is only an estimate. Each functional relaxes from the last one's structure, and stops once it's predicted to gain under 8 meV more (16 in r²SCAN, after its first step), so distances may be a few hundredths of an Å off its own minimum, or still the last one's. One k-point can split bonds that should be equal, by as much as 6% for a soft centre in a narrow gap, and so a splitting of that size doesn't show a real distortion. A guest's move off its site may be false too. Orbitals are Kohn–Sham ones at the supercell's one k-point, which misses the band edges, and count from that functional's own valence-band top with no correction for the cell's charge, so they aren't transition levels. The nearest atoms needn't all be bonded.", "host_band_edges_on_r²SCAN's_structure_with_the_mean_potentials_aligned": {"r²SCAN": {"valence_band_top_eV": 0.0, "conduction_band_bottom_eV": 2.99}, "HSE06": {"valence_band_top_eV": -0.67, "conduction_band_bottom_eV": 3.04}}, "host_static_permittivity_in_r²SCAN_principal_values": [9.7, 9.8, 11.6], "r²SCAN": {"moments_and_shares": "within VASP's atomic spheres", "nearest_atoms_of_the_replaced_atom_Å": {"N": [1.91, 1.93, 1.93, 2.06]}, "by_charge": {"+3": {"nearest_atoms_Å": {"N": [1.69, 1.85, 1.89, 2.66]}, "guest_off_its_site_Å": 0.5, "largest_move_of_a_host_atom_Å": 2.27, "the_cell's_moment_μB": 0, "highest_filled_orbital": {"eV": 0.21, "percent_on_the_guest": 32}, "lowest_empty_orbital": {"eV": 1.58, "percent_on_the_guest": 47}}, "0": {"nearest_atoms_Å": {"N": [1.93, 1.98, 1.99, 2.18]}, "guest_off_its_site_Å": 0.02, "largest_move_of_a_host_atom_Å": 0.1, "the_cell's_moment_μB": 3, "moment_on_the_guest_μB": 1.71, "highest_filled_orbital": {"eV": 0.09, "percent_on_the_guest": 20}, "lowest_empty_orbital": {"eV": 1.08, "percent_on_the_guest": 66}}, "-1": {"nearest_atoms_Å": {"N": [2.02, 2.08, 2.12, 2.2]}, "guest_off_its_site_Å": 0.3, "largest_move_of_a_host_atom_Å": 1.0, "the_cell's_moment_μB": 2, "moment_on_the_guest_μB": 1.5, "highest_filled_orbital": {"eV": 0.48, "percent_on_the_guest": 53}, "lowest_empty_orbital": {"eV": 1.86, "percent_on_the_guest": 84}}, "-2": {"nearest_atoms_Å": {"N": [2.02, 2.02, 2.09, 2.81]}, "guest_off_its_site_Å": 0.63, "largest_move_of_a_host_atom_Å": 1.11, "the_cell's_moment_μB": 1, "moment_on_the_guest_μB": 0.87, "highest_filled_orbital": {"eV": 1.59, "percent_on_the_guest": 87}, "lowest_empty_orbital": {"eV": 3.03, "percent_on_the_guest": 80}}}}, "HSE06": {"moments_and_shares": "Hirshfeld's and Voronoi's, in our DFT code", "nearest_atoms_of_the_replaced_atom_Å": {"N": [1.91, 1.93, 1.93, 2.07]}, "by_charge": {"+4": {"nearest_atoms_Å": {"N": [1.92, 2.0, 2.04, 2.37, 2.38]}, "guest_off_its_site_Å": 1.16, "largest_move_of_a_host_atom_Å": 1.76, "the_cell's_moment_μB": 1, "moment_on_the_guest_μB": 1.46, "highest_filled_orbital": {"eV": 0.13, "percent_on_the_guest": 6}, "lowest_empty_orbital": {"eV": 2.63, "percent_on_the_guest": 9}}, "+3": {"nearest_atoms_Å": {"N": [1.75, 1.87, 1.91, 2.71]}, "guest_off_its_site_Å": 0.53, "largest_move_of_a_host_atom_Å": 2.28, "the_cell's_moment_μB": 0, "moment_on_the_guest_μB": -1.01, "highest_filled_orbital": {"eV": 0.47, "percent_on_the_guest": 17}, "lowest_empty_orbital": {"eV": 2.64, "percent_on_the_guest": 10}}, "0": {"nearest_atoms_Å": {"N": [1.93, 1.97, 1.97, 2.17]}, "guest_off_its_site_Å": 0.02, "largest_move_of_a_host_atom_Å": 0.09, "the_cell's_moment_μB": 3, "moment_on_the_guest_μB": 1.92, "highest_filled_orbital": {"eV": -0.01, "percent_on_the_guest": 3}, "lowest_empty_orbital": {"eV": 2.18, "percent_on_the_guest": 50}}, "-1": {"nearest_atoms_Å": {"N": [2.02, 2.07, 2.12, 2.19]}, "guest_off_its_site_Å": 0.3, "largest_move_of_a_host_atom_Å": 0.99, "the_cell's_moment_μB": 2, "moment_on_the_guest_μB": 1.66, "highest_filled_orbital": {"eV": 0.22, "percent_on_the_guest": 5}, "lowest_empty_orbital": {"eV": 3.52, "percent_on_the_guest": 67}}, "-2": {"nearest_atoms_Å": {"N": [2.04, 2.05, 2.13, 2.79]}, "guest_off_its_site_Å": 0.62, "largest_move_of_a_host_atom_Å": 1.1, "the_cell's_moment_μB": 1, "moment_on_the_guest_μB": 0.93, "highest_filled_orbital": {"eV": 1.27, "percent_on_the_guest": 72}, "lowest_empty_orbital": {"eV": 4.57, "percent_on_the_guest": 2}}}}, "DD-RSH-CAM": {"moments_and_shares": "Hirshfeld's and Voronoi's, in our DFT code", "nearest_atoms_of_the_replaced_atom_Å": {"N": [1.91, 1.93, 1.93, 2.07]}, "by_charge": {"+5": {"nearest_atoms_Å": {"N": [1.98, 1.98, 2.15, 2.16]}, "guest_off_its_site_Å": 1.44, "largest_move_of_a_host_atom_Å": 2.36, "the_cell's_moment_μB": 2, "moment_on_the_guest_μB": 1.8, "highest_filled_orbital": {"eV": -0.12, "percent_on_the_guest": 2}, "lowest_empty_orbital": {"eV": 3.22}}, "+4": {"nearest_atoms_Å": {"N": [1.97, 2.03, 2.22, 2.29, 2.31]}, "guest_off_its_site_Å": 1.23, "largest_move_of_a_host_atom_Å": 1.9, "the_cell's_moment_μB": 1, "moment_on_the_guest_μB": 1.75, "highest_filled_orbital": {"eV": 0.21, "percent_on_the_guest": 3}, "lowest_empty_orbital": {"eV": 3.58, "percent_on_the_guest": 3}}, "-1": {"nearest_atoms_Å": {"N": [2.06, 2.09, 2.15, 2.2]}, "guest_off_its_site_Å": 0.3, "largest_move_of_a_host_atom_Å": 0.98, "the_cell's_moment_μB": 2, "moment_on_the_guest_μB": 1.85, "highest_filled_orbital": {"eV": 0.2, "percent_on_the_guest": 2}, "lowest_empty_orbital": {"eV": 5.12, "percent_on_the_guest": 2}}}}}, "structure": {"host": {"relaxed_in": "r²SCAN", "relaxed_by": "our DFT code", "cell": {"a": 11.845, "b": 3.271, "c": 5.736, "beta": 118.34}, "sites": [["Y", "2a", 0, 0, 0], ["Al", "2a", 0.2359, 0, 0.8852], ["Al", "2a", 0.4979, 0, 0.4855], ["Al", "2a", 0.7508, 0, 0.414], ["N", "2a", 0.053, 0, 0.6809], ["N", "2a", 0.3036, 0, 0.2896], ["N", "2a", 0.5731, 0, 0.2669], ["N", "2a", 0.7878, 0, 0.784]], "starting_structure": "an ordered model of a disordered alloy, made by putting other elements into a structure from the Materials Project or the Crystallography Open Database and relaxing it with the learned potential PET-OMat"}, "defect_in_r²SCAN": {"supercell_vectors_Å": [[0.0, -9.812, 0.0], [9.133, 0.0, 5.029], [-8.634, -4.906, 5.067]], "the_16_nearest_atoms_from_the_guest_by_charge_Å": {"+3": [["N", 0.2, -0.68, 1.53], ["N", 1.06, 1.48, -0.33], ["N", -1.64, -0.3, -0.89], ["N", -0.45, -0.42, 2.58], ["Al", -1.67, 1.39, -1.77], ["Al", 0.08, 2.92, 0.3], ["Al", 1.57, 1.35, -2.15], ["Al", -1.58, -2.03, -1.64], ["Y", -3.0, -0.35, 0.87], ["N", -0.15, 1.35, -2.87], ["Y", 2.44, -1.92, 0.89], ["Y", 2.85, 1.24, 0.93], ["N", 0.03, -2.0, -2.6], ["N", -1.52, 2.97, -0.72], ["Al", 1.82, -1.95, -2.46], ["Al", -1.29, 1.4, 3.09]], "0": [["N", -1.6, 0.0, -1.08], ["N", 0.9, 1.68, -0.54], ["N", 0.9, -1.69, -0.54], ["N", -0.29, 0.0, 2.16], ["Y", -3.05, 0.0, 0.59], ["Al", -1.71, 1.66, -2.02], ["Al", -1.71, -1.67, -2.02], ["Al", 1.47, 1.64, -2.4], ["Al", 1.47, -1.64, -2.39], ["Al", 0.0, 3.28, 0.02], ["Y", 2.8, 1.62, 0.58], ["Al", 0.0, -3.29, 0.02], ["Y", 2.8, -1.63, 0.58], ["Al", 1.49, 0.0, 3.05], ["Al", -1.25, 1.64, 2.7], ["Al", -1.26, -1.65, 2.7]], "-1": [["N", 0.88, -1.62, -0.82], ["N", -1.62, 0.11, -1.3], ["N", -0.43, 0.17, 2.07], ["N", 0.76, 1.9, -0.8], ["Al", -0.95, 1.75, -1.78], ["Y", 2.72, -1.5, 0.32], ["Al", -0.08, -3.13, -0.25], ["Y", -3.12, 0.17, 0.27], ["Al", 1.34, 0.14, 2.86], ["Al", -1.38, -1.47, 2.48], ["N", 2.75, 0.09, 1.7], ["Al", -1.79, -1.49, -2.26], ["Y", 2.72, 1.76, 0.37], ["Al", 1.38, -1.52, -2.65], ["Al", -1.38, 1.8, 2.48], ["Al", -0.02, 3.53, -0.1]], "-2": [["N", 1.1, -1.35, -1.03], ["N", -0.2, 0.45, 1.96], ["N", -1.39, 0.4, -1.51], ["N", 1.09, 2.36, -1.07], ["Al", -1.15, -1.19, 2.29], ["Al", 0.13, -2.8, -0.43], ["Al", -0.62, 2.01, -1.91], ["Y", -2.85, 0.45, 0.09], ["Al", -1.55, -1.2, -2.44], ["Y", 2.9, -1.2, 0.13], ["Al", 1.58, 0.43, 2.68], ["N", -0.17, -2.84, 1.68], ["Al", -1.15, 2.08, 2.3], ["N", 3.0, 0.38, 1.54], ["N", -2.83, -1.17, 1.5], ["Al", 1.61, -1.22, -2.83]]}}}, "notes": {"on all the methods": ["Charges from +5 to −3 were calculated, in a supercell of 72 atoms whose images lie 9.8 Å apart. There, at one mean-value k-point, away from Γ, VASP relaxed 252 defect structures with PBEsol, and then, with r²SCAN, the best at each charge that the defect held. A relaxation stops, often at its first step in the second functional, once it is predicted to gain under 4 meV more in the first or 8 meV in the second (16 after its first step), and that gain is counted. One that runs out of steps may have up to 50 meV left. The size correction (after Kumagai and Oba) uses a static permittivity of 9.7 to 11.6 by axis. Of the structures in PBEsol, 80 began from random distortions on the reported site, at charges of +4, +3, +2, +1, 0, −1, −2 and −3, and twelve of these came to no usable end. Where PBEsol left other forms near the best there, the lowest few were relaxed in r²SCAN too. Last, 15 in PBEsol began from the best structure of a nearby charge. That stage, with its finds carried to nearby charges, lowered the first supercell's own state by 0.12 eV at −1 and 0.18 eV at −2. After all that, one more structure on the reported site was supplied, since other runs of ours suggested a lower state or a further stable charge. At +5 there was one that we had relaxed from HSE06's structure in a first pass. That one was relaxed in r²SCAN in the first supercell and, if it was sound there, in the larger one, which decides. That lowered r²SCAN's own state by 0.26 eV at +5. No such find was supplied at other charges, whose changes in the larger supercell stay as they were. Any other site is compared with this one as it was before those finds. Each of three sites of Al had its own search through the charges. The numbers here are for the site Al1, on which the defect costs least in r²SCAN, to within 0.05 eV, at a charge of 0.", "The levels on the other sites are only for information, and are from r²SCAN's energies in the first supercell, counted from HSE06's valence-band top.", "Only the nearest neighbours are listed, so longer bonds may be left out.", "An element's sites are numbered in the order in which the structure lists them.", "Every value leaves out spin–orbit coupling, which in r²SCAN hardly changes the host's gap.", "The host was relaxed with its symmetry kept. On a coarser k-mesh that both codes took, VASP's gap with the supercell's PAW files differs from our DFT code's in HSE06 by −0.021 eV (−0.6%), and in DD-RSH-CAM by −0.032 eV (−0.8%).", "DD-RSH-CAM's share of exact exchange comes from the electronic permittivity in r²SCAN, and wasn't made self-consistent. Fitted to the screening in the random-phase approximation on r²SCAN's bands, its inverse range is 1.39 Å⁻¹.", "The search can still miss a lower structure. In 91 settled defects of a random sample, twelve further random starting structures at each charge that they held lowered the least energy at some Fermi level by over 0.1 eV in 11, in r²SCAN's first supercell. The median of those falls was 0.4 eV (17% of the gap), and the largest 1.9 eV. Counting unstable charges too, 27 of 424 states fell by over 0.1 eV. This record's values include no such further random structures.", "At a charge of −1 and −2, the stage with random starts replaced the search's earlier state, for a gain of under 0.5 eV. That earlier state didn't go on to any larger supercell or hybrid, where it could be the lower. ", "To scale any error here, 0.1 eV is 2.7% of this crystal's gap in HSE06. The tests and other runs of ours that the methods' notes cite mostly used earlier builds of the programs."], "on r²SCAN": ["Aligned by the mean electrostatic potential, HSE06's valence-band top lies 0.67 eV below r²SCAN's, and its conduction-band bottom 0.05 eV above r²SCAN's, whose gap is 2.99 eV with the supercell's settings. Unless it is said below, a deep level stays put while those edges move, so its depth changes by that edge's shift.", "With r²SCAN, VASP also relaxed the states that are stable or nearly so in a larger supercell, of 144 atoms whose images lie 12.4 Å apart, and corrected them likewise. That changed their energies by −0.16 eV at +5, −0.24 eV at +4, −0.19 eV at +3, 0.00 eV at +1, +0.01 eV at 0, −0.01 eV at −1, −0.19 eV at −2 and −0.14 eV at −3. One more state was run in that cell, but at a charge of +2, a carrier that was held in the first cell didn't stay localised there by our test, which can be too strict, so its energy is less sure. The results include those changes, while the structures and the relaxation that follows a capture are the first cell's. Any other charge takes the change of the nearest one that was repeated. Counting from the valence-band top, the first cell alone gave (+3/+1) at 0.66 eV; (+1/0) at 0.70 eV; (0/−1) at 1.54 eV; (−1/−2) at 2.97 eV. A still larger cell might move (−1/−2) by up to as much again, either way.", "The level (+3/0) takes more than one electron at once (negative U), and there the charge +2 lies 0.50 eV higher and +1 lies 0.03 eV higher.", "At a charge of −1, with two unpaired electrons and 83% of the atoms' spin on one Ni, it has 4 N at 2.02 to 2.20 Å, where Al had 4 N at 1.91 to 2.06 Å, and lies 0.3 Å off the site, and one Al atom has moved 1.0 Å towards the defect's site. At a charge of −2, with one unpaired electron and 88% of the atoms' spin on one Ni, it has 3 N at 2.02 to 2.09 Å, where Al had 4 N at 1.91 to 2.06 Å (of which 1 N is now 2.81 Å away), and lies 0.6 Å off the site, and one Al atom has moved 1.1 Å towards the defect's site. At a charge of 0, with three unpaired electrons and 65% of the atoms' spin on one Ni, it has 4 N at 1.93 to 2.18 Å, where Al had 4 N at 1.91 to 2.06 Å. At a charge of +3, it has 3 N at 1.69 to 1.89 Å, where Al had 4 N at 1.91 to 2.06 Å (of which 1 N is now 2.66 Å away), and lies 0.5 Å off the site, and one N atom has moved 2.3 Å off its site, and two N have formed a bond of 1.27 Å.", "At a charge of −3 it or the atoms near it can rearrange, but the best such structure that was found misses being stable by 0.32 eV where it comes nearest: it has 2 N at 1.90 Å, where Al had 4 N at 1.91 to 2.06 Å (of which 2 N are now 3.21 Å away), and lies 0.9 Å off the site, and one N atom has moved 0.8 Å away from the defect's site.", "These energies put the crystal 276 meV per atom above its competing phases of other formulas, so it is taken as level with them, which narrows the chemical potentials' range or fixes them.", "At a charge of 0 the defect can capture an electron from the conduction-band bottom, which frees 2.19 eV. The atoms then move, by 6.8 amu^½ Å in mass-weighted distance, and give 0.73 eV to phonons, so the emission peaks at 1.46 eV. Of that relaxation, 0.25 eV is the correction for the cell's size, mostly for the ions' polarisation beyond it. The motion and its forces are only those within the cell. By the forces that set off that motion, the phonons' mean energy is 63 meV. That makes the band 0.51 eV wide at half its height in the cold, and 0.55 eV at 300 K. The two states' parabolas cross 0.73 eV up, which is the classical barrier to capture without light. Any error in HSE06's gap passes into these energies. Stiff modes rule the phonons' mean energy, and far softer ones the atoms' motion, so that Huang–Rhys factor can't be trusted. This isn't the light of a transition within Ni's own d or f shells, which wasn't calculated. In our tests of an earlier version of this method in GaN, emission peaks were 0.15 to 0.9 eV too low, or 4 to 26% of its gap.", "Where Ni has a partly filled d or f shell, its levels are less sure, since r²SCAN misplaces such a shell.", "N₂ is taken as no richer than at 1000 K and 1 bar, and all else is at 0 K. With the Fermi level less than 0.39 eV below the conduction-band bottom its energy is below zero, so it would form until it had pushed the Fermi level back. No growth is in equilibrium with so unstable a crystal. ", "The size correction reaches 4.1 eV in the first supercell, so the energy at a charge of +5, +4 and −3 is less sure. HSE06 often makes so wide a gap too narrow, by a few tenths of an eV or, in the widest, by over 2 eV, so levels may lie further from one edge or both than is given, and one just inside the true gap may be missed. The edges' error also passes into the formation energies of charged states, and of those with a shallow or localised carrier.", "The chemical potentials rest on energies at 0 K in r²SCAN, by our DFT code, of the elements, the host and any competing phases, each relaxed within its symmetry and searched for lower magnetic states in small cells. Those phases were picked from lists of known and predicted crystals by earlier calculations and learned potentials' estimates, so one may have been missed. Unmeasured cells that seem to be only the host with a little of the guest weren't counted."], "on HSE06": ["Our DFT code then relaxed the perfect cell and 15 of the defect's structures in HSE06, on the same lattice. The perfect cell's atoms moved by up to 0.01 Å, which gained 0.02 eV, and the defect's structures were given the same moves beforehand. The valence-band top and the gap of 3.73 eV are HSE06's by our DFT code for the crystal's own cell, whose atoms were relaxed likewise, but on a k-mesh and with its symmetry kept. That widened the gap by 0.02 eV.", "At each structure's end our DFT code searched for a lower electronic state, with the net spin free. The atoms were held in that search, so it can miss a state that is lower only once they have moved. At a charge of +3 the state that counts is that search's, with opposed moments and no net spin, and lies 0.15 eV below the state with no net spin from which the search began, which is part of its gain on relaxing.", "At a charge of +5 the defect was also relaxed from the structure and spin that it has in DD-RSH-CAM, which gave the state that counts, whose gain on relaxing is from there. At a charge of +4 the defect was also relaxed from the structure and spin that it has in DD-RSH-CAM, which gave the state that counts, whose gain on relaxing is from there. At a charge of +3 the defect was also relaxed from the structure and spin that it has in DD-RSH-CAM, which gave no clearly lower state that it holds tightly. Last, this hybrid relaxed the defect straight from each supplied structure. At +5 that gave no clearly lower state that is counted.", "With r²SCAN, VASP also relaxed the states that are stable or nearly so in a larger supercell, of 144 atoms whose images lie 12.4 Å apart, and corrected them likewise. That changed their energies by −0.16 eV at +5, −0.24 eV at +4, −0.19 eV at +3, 0.00 eV at +1, +0.01 eV at 0, −0.01 eV at −1, −0.19 eV at −2 and −0.14 eV at −3. One more state was run in that cell, but at a charge of +2, a carrier that was held in the first cell didn't stay localised there by our test, which can be too strict, so its energy is less sure. HSE06 wasn't run in that cell, and its energies at those charges are given the same changes. A still larger cell might move a level by up to as much again, either way. Any other charge takes the change of the nearest one that was repeated.", "As the Fermi level rises through the gap, the defect's charge goes from +4 to +3, then 0, then −1, then −2. (+4/+3) lies 0.34 eV above the valence-band top and 3.39 eV below the conduction-band bottom. (+3/0) lies 0.65 eV above the valence-band top and 3.08 eV below the conduction-band bottom. It takes more than one electron at once (negative U), and there the charge +2 lies 0.90 eV higher and +1 lies 0.35 eV higher. (0/−1) lies 1.06 eV above the valence-band top and 2.67 eV below the conduction-band bottom. (−1/−2) lies 2.83 eV above the valence-band top and 0.90 eV below the conduction-band bottom.", "Counting from the valence-band top, the study from r²SCAN's energies, in HSE06's gap of 3.71 eV on r²SCAN's structure, has (+3/0) at 0.74 eV; (0/−1) at 1.52 eV; (−1/−2) at 2.79 eV.", "At a charge of −1, with two unpaired electrons and 83% of the atoms' spin on one Ni, it has 4 N at 2.02 to 2.19 Å, where Al had 4 N at 1.91 to 2.07 Å, and lies 0.3 Å off the site, and one Al atom has moved 1.0 Å towards the defect's site. At a charge of 0, with three unpaired electrons and 64% of the atoms' spin on one Ni, it has 4 N at 1.93 to 2.17 Å, where Al had 4 N at 1.91 to 2.07 Å. At a charge of −2, with one unpaired electron and 90% of the atoms' spin on one Ni, it has 3 N at 2.04 to 2.13 Å, where Al had 4 N at 1.91 to 2.07 Å (of which 1 N is now 2.79 Å away), and lies 0.6 Å off the site, and one Al atom has moved 1.1 Å towards the defect's site. At a charge of +3, it has 3 N at 1.75 to 1.91 Å, where Al had 4 N at 1.91 to 2.07 Å (of which 1 N is now 2.71 Å away), and lies 0.5 Å off the site, and one N atom has moved 2.3 Å off its site, and two N have formed a bond of 1.23 Å.", "At a charge of −3 it can rearrange, but the best such structure that was found misses being stable by 0.72 eV where it comes nearest: it has 2 N at 1.91 Å, where Al had 4 N at 1.91 to 2.07 Å (of which 2 N are now 3.24 Å away), and lies 0.9 Å off the site, and one N atom has moved 0.8 Å away from the defect's site.", "The defect's own relaxation in HSE06 gained 0.07 eV at +5, 0.09 eV at +4, 0.23 eV at +3, 0.04 eV at +2, 0.03 eV at +1, 0.01 eV at 0, 0.01 eV at −1, 0.03 eV at −2 and 0.01 eV at −3.", "At a charge of 0 the defect can capture an electron from the conduction-band bottom, which frees 2.67 eV. The atoms then move, by 6.8 amu^½ Å in mass-weighted distance, and give 0.78 eV to phonons, so the emission peaks at 1.89 eV. Of that relaxation, 0.26 eV is the correction for the cell's size, mostly for the ions' polarisation beyond it. The motion and its forces are only those within the cell. By the forces that set off that motion, the phonons' mean energy is 67 meV. That makes the band 0.54 eV wide at half its height in the cold, and 0.58 eV at 300 K. The two states' parabolas cross 1.1 eV up, which is the classical barrier to capture without light. Any error in HSE06's gap passes into these energies. Stiff modes rule the phonons' mean energy, and far softer ones the atoms' motion, so that Huang–Rhys factor can't be trusted. This isn't the light of a transition within Ni's own d or f shells, which wasn't calculated. This hybrid's light, as it's calculated here, wasn't checked against measurement.", "Where Ni has a partly filled d or f shell, its levels are less sure, since its starting structures and spins come mostly from semilocal functionals, and a hybrid too can misplace such a shell.", "In the study in r²SCAN, the last hole at a charge of +4 is bound hardly more deeply, if at all, than one that traps itself in the perfect crystal, which gains perhaps 0.18 eV with its self-interaction avoided. So it may belong or pass to the host, and that charge may not be stable. HSE06 often makes so wide a gap too narrow, by a few tenths of an eV or, in the widest, by over 2 eV, so levels may lie further from one edge or both than is given, and one just inside the true gap may be missed.", "The search can miss holes that are trapped on separate anions, and the hybrid was given a further start for them only where its notes say so, on one choice of atoms. So a state with several holes may lie lower than any here, by some tenths of an eV or more, which would move or add levels on the valence band's side."], "on DD-RSH-CAM": ["Our DFT code then relaxed the perfect cell and 14 of the defect's structures in DD-RSH-CAM, on the same lattice. The perfect cell's atoms moved by up to 0.01 Å, which gained 0.03 eV, and the defect's structures were given the same moves beforehand. The valence-band top and the gap of 4.26 eV are DD-RSH-CAM's by our DFT code for the crystal's own cell, whose atoms were relaxed likewise, but on a k-mesh and with its symmetry kept. That widened the gap by 0.04 eV. DD-RSH-CAM's share of exact exchange falls from 100% at short range to 20% at long range, which is the inverse of the crystal's electronic permittivity, and is half way between at 0.3 Å.", "At each structure's end our DFT code searched for a lower electronic state, with the net spin free. The atoms were held in that search, so it can miss a state that is lower only once they have moved. At a charge of +5 the state that counts is that search's, with two unpaired electrons, and lies 2.05 eV below the state with no net spin from which the search began, which is part of its gain on relaxing. At a charge of +2 the state that counts is that search's, with three unpaired electrons, and lies 0.06 eV below the state with one unpaired electron from which the search began, which is part of its gain on relaxing. At a charge of −3 the state that counts is that search's, with opposed moments and no net spin, and lies 0.32 eV below the state with no net spin from which the search began, which is part of its gain on relaxing.", "At a charge of +4 the defect was also relaxed from the structure and spin that it has in HSE06, which gave no clearly lower state that it holds tightly. At a charge of +3 the defect was also relaxed from the structure and spin that it has in HSE06, which gave the state that counts, whose gain on relaxing is from there. Last, this hybrid relaxed the defect straight from each supplied structure. At +5 that gave no clearly lower state that is counted.", "With r²SCAN, VASP also relaxed the states that are stable or nearly so in a larger supercell, of 144 atoms whose images lie 12.4 Å apart, and corrected them likewise. That changed their energies by −0.16 eV at +5, −0.24 eV at +4, −0.19 eV at +3, 0.00 eV at +1, +0.01 eV at 0, −0.01 eV at −1, −0.19 eV at −2 and −0.14 eV at −3. One more state was run in that cell, but at a charge of +2, a carrier that was held in the first cell didn't stay localised there by our test, which can be too strict, so its energy is less sure. DD-RSH-CAM wasn't run in that cell, and its energies at those charges are given the same changes. A still larger cell might move a level by up to as much again, either way. Any other charge takes the change of the nearest one that was repeated.", "As the Fermi level rises through the gap, the defect's charge goes from +5 to +4, then −1. (+5/+4) lies 0.35 eV above the valence-band top and 3.91 eV below the conduction-band bottom. (+4/−1) lies 1.08 eV above the valence-band top and 3.18 eV below the conduction-band bottom. It takes more than one electron at once (negative U), and there the charge +3 lies 0.01 eV higher, +2 lies 0.57 eV higher, +1 lies 0.25 eV higher and 0 lies 0.14 eV higher.", "Counting from the valence-band top, the study from r²SCAN's energies, in HSE06's gap of 3.7 eV, has (+3/0) at 0.74 eV; (0/−1) at 1.52 eV; (−1/−2) at 2.79 eV. That puts (+3/0) 2.97 eV, (0/−1) 2.19 eV and (−1/−2) 0.92 eV below HSE06's conduction-band bottom.", "At a charge of −1, with two unpaired electrons and 92% of the atoms' spin on one Ni, it has 4 N at 2.06 to 2.20 Å, where Al had 4 N at 1.91 to 2.07 Å, and lies 0.3 Å off the site, and one Al atom has moved 1.0 Å towards the defect's site. At a charge of +4, with one unpaired electron and 64% of the atoms' spin on one Ni, it has 5 N at 1.97 to 2.31 Å, where Al had 4 N at 1.91 to 2.07 Å (of which 1 N is now 3.10 Å away), and lies 1.2 Å off the site, and one N atom has moved 1.9 Å off its site, and two N have formed a bond of 1.16 Å. At a charge of +5, with two unpaired electrons and 90% of the atoms' spin on one Ni, it has 4 N at 1.98 to 2.16 Å, where Al had 4 N at 1.91 to 2.07 Å (of which 2 N are now 2.77 to 3.50 Å away), and lies 1.4 Å off the site, and one N atom has moved 2.4 Å off its site, and two N have formed a bond of 1.08 Å.", "At a charge of +3 it can rearrange, but the best such structure that was found misses being stable by 0.01 eV where it comes nearest: it has 3 N at 1.91 to 2.00 Å, where Al had 4 N at 1.91 to 2.07 Å (of which 1 N is now 2.90 Å away), and lies 0.8 Å off the site, and one N atom has moved 2.1 Å off its site, and two N have formed a bond of 1.27 Å.", "The defect's own relaxation in DD-RSH-CAM gained 4.00 eV at +5, 1.09 eV at +4, 0.36 eV at +3, 0.98 eV at +2, 0.28 eV at +1, 0.03 eV at 0, 0.06 eV at −1, 0.10 eV at −2 and 0.36 eV at −3.", "The following capture's numbers are only for information, and aren't settled, since one of its two states isn't counted as stable. At a charge of +4 the defect can capture an electron from the conduction-band bottom, which frees 3.17 eV. The atoms then move, by 4.6 amu^½ Å in mass-weighted distance, and give 1.12 eV to phonons, so the emission peaks at 2.05 eV. Of that relaxation, 0.13 eV is the correction for the cell's size, mostly for the ions' polarisation beyond it. The motion and its forces are only those within the cell. By the forces that set off that motion, the phonons' mean energy is 103 meV, and so the Huang–Rhys factor is 11. That makes the band 0.80 eV wide at half its height in the cold, and 0.81 eV at 300 K. The two states' parabolas cross 0.93 eV up, which is the classical barrier to capture without light. Any error in DD-RSH-CAM's gap passes into these energies. This capture is at the level (+4/+3), 1.09 eV above the valence-band top and 3.17 eV below the conduction-band bottom. That isn't among the levels above, since the state at a charge of +3 misses being stable by 0.01 eV where it comes nearest. In that state, it has 3 N at 1.91 to 2.00 Å, where Al had 4 N at 1.91 to 2.07 Å (of which 1 N is now 2.90 Å away), and lies 0.8 Å off the site, and one N atom has moved 2.1 Å off its site, and two N have formed a bond of 1.27 Å.", "Where Ni has a partly filled d or f shell, its levels are less sure, since its starting structures and spins come mostly from semilocal functionals, and a hybrid too can misplace such a shell. At a charge of +5 the correction for the cell's size is 4.4 eV. It takes the charge as a point, and hasn't been tested here at so high a charge, so what rests on that state is less sure than usual.", "In the study in r²SCAN, the last hole at a charge of +5 is bound hardly more deeply, if at all, than one that traps itself in the perfect crystal, which gains perhaps 0.18 eV with its self-interaction avoided. So it may belong or pass to the host, and that charge may not be stable.", "The search can miss holes that are trapped on separate anions, and the hybrid was given a further start for them only where its notes say so, on one choice of atoms. So a state with several holes may lie lower than any here, by some tenths of an eV or more, which would move or add levels on the valence band's side."]}, "run_times": ["HSE06 single point, with a search for lower states, in our DFT code, 2 runs (72 atoms): 175 to 734 s each on 8 vCPUs (AMD EPYC).", "HSE06 relaxation, with a search for lower states, in our DFT code, 18 runs (72 atoms): 117 to 4,663 s each on 8 vCPUs (AMD EPYC, Intel Xeon).", "HSE06 band edges of the host in our DFT code (8 atoms): 15 s on 16 vCPUs (AMD EPYC).", "HSE06 relaxation of the host's own cell in our DFT code (8 atoms): 34 s on 8 vCPUs (AMD EPYC).", "HSE06 band edges of the host in our DFT code (8 atoms): 35 s on 8 vCPUs (Intel Xeon).", "DD-RSH-CAM single point, with a search for lower states, in our DFT code, 2 runs (72 atoms): 261 to 882 s each on 8 vCPUs (AMD EPYC).", "DD-RSH-CAM relaxation, with a search for lower states, in our DFT code, 16 runs (72 atoms): 179 to 12,934 s each on 8 vCPUs (AMD EPYC, Intel Xeon).", "DD-RSH-CAM band edges of the host in our DFT code (8 atoms): 25 s on 16 vCPUs (AMD EPYC).", "DD-RSH-CAM relaxation of the host's own cell in our DFT code (8 atoms): 42 s on 8 vCPUs (AMD EPYC).", "DD-RSH-CAM band edges of the host in our DFT code (8 atoms): 39 s on 8 vCPUs (AMD EPYC).", "HSE06 single point of a reference in our DFT code, 2 runs (1 atoms): 12 to 205 s each on 8 vCPUs (AMD EPYC, Intel Xeon).", "r²SCAN single point, with a search for lower states, in our DFT code, 5 runs (72 atoms): 29 to 288 s each on 8 vCPUs (AMD EPYC, Intel Xeon).", "r²SCAN single point of a reference in our DFT code, 2 runs (1 atoms): 3 to 12 s each on 8 vCPUs (AMD EPYC, Intel Xeon)."]}